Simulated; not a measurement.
{"film": "amorphous In–Zn oxide (In:Zn = 1:2)", "defect": "one added H", "method": "Plane-wave PAW DFT in VASP 6.6.1, with the potentials In_d, Ga_d_GW, Zn, O and H, at 450 eV, in a periodic amorphous cell of about 72 metal atoms, made self-consistent at the one k-point (¼, ¼, ¼). Each run begins with a rough one in PBEsol, which in a charged cell gives a BRMIX warning, as it starts from neutral atoms. Every run is a single point at a structure that r²SCAN relaxed in our DFT code, in a cell that a learned potential had quenched. A defect's structure is a minimum from a search about one site. It needn't be the lowest there, nor its charge the stable one. The cell has one defect for about 100 O, and a uniform background cancels any charge. Its O are matched to the perfect film's by the least movement, which also names any vacant site, and a distance from the defect is from the nearest of that site and its H. r²SCAN and LAK are meta-GGAs, and HSE06 is a screened hybrid. A hyperfine coupling, as ESR or ENDOR sees it, is between the cell's one unpaired electron and a nucleus, with the atoms at rest, scalar relativity and no spin–orbit coupling. It has an isotropic (Fermi contact) part and a dipolar one, and its principal values include both. The core's polarisation is included for O, and left out for the metals. The nuclear g-factors are 5.586 for ¹H, −0.758 for ¹⁷O, 1.231 for ¹¹⁵In, 1.344 for ⁶⁹Ga and 0.350 for ⁶⁷Zn, from PySCF's table. An atom's spin is that within its own sphere, so the atoms' spins add up to less than one, and H's small sphere holds only about 37% of a neutral H atom's. The spread is the share of the atoms over which the spin lies, by the participation ratio of their spins' sizes. The pattern's standard deviation is that in field of all the ESR lines together, resolved splittings included, from the couplings of all the cell's In, Ga and H, taken as those isotopes, over all directions, at a g of 2 and in a much greater field. It isn't one line's width, and where one nucleus gives most of it, ESR may see separate lines. In, Ga and Zn count as bonded to O within 2.65, 2.35 and 2.5 Å, and to H within 2.45, 2.2 and 2.25, and H to O within 1.3.", "film's_making": "The film is modelled by 7 cubic, periodic and stoichiometric cells of 156 atoms, with no surface and no hydrogen of their own. A learned potential cooled each from a melt, at 10 K/ps from 1,900 to 700 K, at no pressure. 1 more of this film's cells was dropped for beginning to crystallise. r²SCAN relaxed the cells to zero pressure, though a cube keeps a shear stress of about 1 GPa, and aged them: it put a vacancy (neutral, and +2) or a proton at each O, or a hydride beside each metal atom, relaxed, undid that and relaxed again, and kept any form that was over 0.04 eV lower with no O–O or metal–metal bond. A wider search can still find lower ones. A sputtered or ALD film isn't made so, and its structure may differ.", "known_errors": "Such a form is almost never the stable one, and many sites have none. Of about 2,100, 99% lay over the mean of the two neighbouring charges in HSE06, and a neutral H atom by 1.7 to 3.2 eV. In eight small radicals in r²SCAN, each element's largest principal values were on average within 3% of those of PySCF with all electrons. In another, whose spin lies in a p orbital of O, r²SCAN's isotropic part there was 50% too large, and HSE06's 4%. At a Zn with spin in its d shell, the core's term that is left out can exceed the isotropic coupling. In six defects' cells in r²SCAN, four k-points moved the largest isotropic coupling by at most 3%, though in three the gap closed, so a larger cell, which wasn't tried, might not hold the electron so. LAK's and HSE06's values are at r²SCAN's structure, and would differ at their own. No second code has repeated a film.", "lab_check": "Against the largest principal values at ten nuclei, of interstitial Zn in ZnSe, H in CaF₂, muonium in MgO and the radicals ZnH, GaO and InO, HSE06's median miss was 5%, with eight within 30%, which passes our bars of 15% and three quarters. r²SCAN's was 5%, and LAK's 6%. But the only Ga and In among them, in GaO and InO, were 46 and 68% too small in HSE06, 30 and 44% in r²SCAN, and 10 and 12% in LAK. We found no measured coupling of a vacancy, or in a film.", "series": "Hyperfine couplings: added H atoms in amorphous In–Zn oxide (In:Zn = 1:2)", "cell": {"name": "cell 1, site 143", "atoms_with_no_defect": "In24 Zn48 O84", "side_Å": 12.46, "film's_density_g/cm³": 6.17}, "charge": "0", "hydrogen_is": "H on metal", "about_this_form": ["This form is a minimum in r²SCAN, but not in HSE06. Relaxing it in HSE06 in our DFT code led to another structure, with a move of 0.9 Å and a formation energy about 0.2 eV lower. All values here, HSE06's included, are at r²SCAN's structure."], "electrons": "one fewer than O²⁻, OH⁻, H⁻ and H₂ need, as with a neutral H atom or a hole on O", "energy_over_the_mean_of_the_two_neighbouring_charges'_forms_(at_−1,_the_one_that_was_searched_as_H⁻_on_metal)_in_HSE06_in_dft,_which_is_positive_if_this_form_is_never_the_stable_one_eV": 2.47, "spin's_spread": {"r²SCAN": 0.059, "LAK": 0.061, "HSE06": 0.045}, "atom_with_the_most_spin_in_its_sphere": {"r²SCAN": "H 156", "LAK": "H 156", "HSE06": "H 156"}, "nuclei,_which_are_any_H_and_the_atoms_with_the_most_spin_or_contact_density": [{"nucleus": "¹H of atom 156", "neighbours_(and_how_many_O_each_metal_has)": "Zn at 1.66 Å (3 O), In at 2.18 Å (5 O); nearest O at 2.35 and 2.47 Å", "spin_in_s,_p_and_d": {"r²SCAN": "0.197 0.001 0.000", "LAK": "0.193 0.001 0.000", "HSE06": "0.239 0.000 0.000"}, "isotropic_coupling_MHz": {"r²SCAN": 765, "LAK": 745, "HSE06": 912}, "principal_values_MHz": {"r²SCAN": [764, 765, 767], "LAK": [743, 744, 747], "HSE06": [910, 912, 914]}}, {"nucleus": "¹⁷O of atom 155", "neighbours_(and_how_many_O_each_metal_has)": "Zn at 1.88 Å (3 O), Zn at 2.01 Å (5 O), Zn at 2.12 Å (4 O), In at 2.16 Å (5 O)", "from_the_defect_Å": 2.63, "in_the_perfect_film": "Zn at 1.93 Å (4 O), Zn at 2.00 Å (5 O), Zn at 2.11 Å (4 O), In at 2.14 Å (5 O)", "moved_from_there_Å": 0.12, "spin_in_s,_p_and_d": {"r²SCAN": "0.002 0.106 0.000", "LAK": "0.002 0.110 0.000", "HSE06": "0.002 0.105 0.000"}, "isotropic_coupling_MHz": {"r²SCAN": -13.9, "HSE06": -11.2}, "principal_values_MHz": {"r²SCAN": [6.4, 6.8, -54.7], "LAK": [-0.2, 0.2, -59.5], "HSE06": [8.9, 9.4, -51.9]}}, {"nucleus": "⁶⁷Zn of atom 29", "neighbours": "O at 1.88, 1.90 and 1.97 Å; H at 1.66 Å; nearest metal Zn at 2.77 Å", "from_the_defect_Å": 1.66, "in_the_perfect_film": "O at 1.93, 1.96, 1.99 and 2.04 Å; nearest metal Zn at 2.82 Å", "moved_from_there_Å": 0.22, "spin_in_s,_p_and_d": {"r²SCAN": "-0.011 0.024 0.071", "LAK": "-0.012 0.022 0.075", "HSE06": "-0.012 0.031 0.068"}, "isotropic_coupling_MHz": {"r²SCAN": -55.2, "LAK": -56.1, "HSE06": -58.8}, "principal_values_MHz": {"r²SCAN": [-31.6, -59.5, -74.4], "LAK": [-32.4, -60.0, -76.1], "HSE06": [-32.2, -65.6, -78.7]}}, {"nucleus": "¹⁷O of atom 103", "neighbours_(and_how_many_O_each_metal_has)": "Zn at 1.92 Å (5 O), In at 2.09 Å (6 O), In at 2.14 Å (5 O), Zn at 2.14 Å (5 O)", "from_the_defect_Å": 2.5, "in_the_perfect_film": "Zn at 2.01 Å (4 O), Zn at 2.04 Å (4 O), In at 2.09 Å (5 O), In at 2.13 Å (6 O)", "moved_from_there_Å": 0.92, "spin_in_s,_p_and_d": {"r²SCAN": "0.001 0.077 0.000", "LAK": "0.002 0.080 0.000", "HSE06": "0.002 0.076 0.000"}, "isotropic_coupling_MHz": {"r²SCAN": -8.9, "HSE06": -6.4}, "principal_values_MHz": {"r²SCAN": [6.1, 6.1, -39.0], "LAK": [1.7, 1.7, -41.9], "HSE06": [8.3, 8.4, -36.0]}}, {"nucleus": "⁶⁷Zn of atom 51", "neighbours": "O at 1.91, 1.95, 1.99 and 2.02 Å; nearest metal Zn at 2.91 Å", "from_the_defect_Å": 2.35, "in_the_perfect_film": "O at 1.90, 1.95, 1.99 and 1.99 Å; nearest metal Zn at 2.90 Å", "moved_from_there_Å": 0.03, "spin_in_s,_p_and_d": {"r²SCAN": "-0.002 -0.003 0.013", "LAK": "-0.002 -0.003 0.014", "HSE06": "-0.002 -0.003 0.009"}, "isotropic_coupling_MHz": {"r²SCAN": -8.9, "LAK": -7.8, "HSE06": -9.4}, "principal_values_MHz": {"r²SCAN": [-6.4, -8.6, -11.6], "LAK": [-5.1, -7.5, -10.7], "HSE06": [-7.6, -9.3, -11.3]}}, {"nucleus": "¹¹⁵In of atom 18", "neighbours": "O at 2.11, 2.14, 2.14, 2.17 and 2.27 Å; H at 2.18 Å; nearest metal Zn at 3.03 Å", "from_the_defect_Å": 2.18, "in_the_perfect_film": "O at 2.09, 2.09, 2.12, 2.13 and 2.31 Å; nearest metal Zn at 3.05 Å", "moved_from_there_Å": 0.11, "spin_in_s,_p_and_d": {"r²SCAN": "-0.006 -0.005 0.006", "LAK": "-0.005 -0.005 0.006", "HSE06": "-0.007 -0.005 0.007"}, "isotropic_coupling_MHz": {"r²SCAN": -152, "LAK": -133, "HSE06": -188}, "principal_values_MHz": {"r²SCAN": [-145, -154, -156], "LAK": [-126, -134, -137], "HSE06": [-179, -191, -193]}}, {"nucleus": "¹¹⁵In of atom 16", "neighbours": "O at 2.05, 2.13, 2.16, 2.19 and 2.22 Å; nearest metal Zn at 3.05 Å", "from_the_defect_Å": 3.3, "in_the_perfect_film": "O at 2.05, 2.14, 2.14, 2.20 and 2.23 Å; nearest metal Zn at 3.05 Å", "moved_from_there_Å": 0.05, "spin_in_s,_p_and_d": {"r²SCAN": "-0.001 -0.002 0.000", "LAK": "-0.001 -0.002 0.000", "HSE06": "-0.001 -0.002 0.000"}, "isotropic_coupling_MHz": {"r²SCAN": -30.8, "LAK": -38.3, "HSE06": -29.6}, "principal_values_MHz": {"r²SCAN": [-29.6, -30.9, -32.1], "LAK": [-36.6, -38.1, -40.0], "HSE06": [-28.5, -29.4, -30.8]}}, {"nucleus": "¹¹⁵In of atom 3", "neighbours": "O at 2.09, 2.14, 2.21, 2.22, 2.23 and 2.33 Å; nearest metal Zn at 3.05 Å", "from_the_defect_Å": 3.71, "in_the_perfect_film": "O at 2.13, 2.13, 2.20, 2.22, 2.22 and 2.40 Å; nearest metal Zn at 3.05 Å", "moved_from_there_Å": 0.13, "spin_in_s,_p_and_d": {"r²SCAN": "-0.001 -0.001 0.000", "LAK": "-0.002 -0.002 0.000", "HSE06": "-0.001 -0.001 0.000"}, "isotropic_coupling_MHz": {"r²SCAN": -36.7, "LAK": -42.7, "HSE06": -34.6}, "principal_values_MHz": {"r²SCAN": [-36.2, -36.7, -37.0], "LAK": [-42.1, -42.7, -43.3], "HSE06": [-34.1, -34.7, -34.9]}}], "ESR_pattern's_standard_deviation_mT": {"whole": {"r²SCAN": 21.7, "LAK": 20.3, "HSE06": 25.9}, "without_the_nucleus_that_adds_most": {"r²SCAN": 15.1, "LAK": 15.0, "HSE06": 17.3}}, "run_times": ["r²SCAN single point with spin, and hyperfine couplings, in VASP (157 atoms): 1,283 s on 16 vCPUs (Intel Xeon).", "LAK single point with spin, and hyperfine couplings, in VASP (157 atoms): 2,012 s on 16 vCPUs (AMD EPYC).", "HSE06 single point with spin, and hyperfine couplings, in VASP (157 atoms): 2,854 s on 32 vCPUs (Intel Xeon)."]}